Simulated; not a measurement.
{"formula": "Li4OsH6", "space_group": "R-3c", "property": "quasiparticle band gap", "method": {"name": "G₀W₀ from r²SCAN, without phonons or spin–orbit coupling, but for the values that name the coupling", "program": "dft", "known_error": "In our tests on nine compounds of Fe, Co, Ni, Ru or Pt without moments, whose gaps are under 3 eV, G₀W₀ from r²SCAN missed the measured gap by 0.25 eV on average, and was usually too wide."}, "notes": ["For the gap with spin–orbit coupling, each band edge is moved as the coupling moves it in r²SCAN.", "Excitons absorb light below this gap: by some tens of meV in a covalent semiconductor, by up to several tenths of an eV in an oxide, and by 1 to 4 eV where molecular ions or separate groups, such as NO₂⁻ or VO₄³⁻, hold them.", "The DFT code gives the quasiparticle levels, and our own scripts extrapolate them in plane waves and k-points and interpolate them onto a denser mesh of k-points."], "structure": {"cell": {"a": 8.201, "c": 10.082}, "sites": [["Li", "6a", 0, 0, 0.25], ["Li", "18e", 0.4022, 0, 0.25], ["Os", "6b", 0, 0, 0], ["H", "36f", 0.0461, 0.1892, 0.4015]], "relaxed_in": "r²SCAN", "starting_structure": "a calculated one from the Materials Project"}, "values": {"band_gap_eV": 4.68, "gap_type": "direct", "valence_top_at": "Γ", "conduction_bottom_at": "Γ", "least_direct_gap_eV": 4.68, "numerical_error_eV": 0.06, "quasiparticle_weight_at_valence_top": 0.76, "quasiparticle_weight_at_conduction_bottom": 0.81, "gap_between_the_same_states_in_r²SCAN_eV": 3.18, "gap_between_the_same_states_with_bare_exchange_eV": 10.9, "band_gap_with_spin_orbit_eV": 4.41, "least_direct_gap_with_spin_orbit_eV": 4.41}, "ground_state": {"method": "r²SCAN", "program": "dft", "energy_above_hull_meV_per_atom": 0, "band_gap_eV": 3.18, "band_gap_with_spin_orbit_eV": 2.9, "magnetic_order": "none"}, "notes_on_the_results": {"notes": ["On 32 k-points, with the screening and the empty bands cut off at 100 eV, G₀W₀'s gap is an unconverged 4.49 eV. Extrapolating the mesh, from 16 and 32 points, changes that by 0.00 eV. Extrapolating the basis, by runs with harder PAW files and cutoffs of up to 260 eV on a coarser mesh, and by a remainder that is fitted to higher cutoffs in small cells, changes it by +0.19 eV. The numerical error is about ±0.06 eV, mostly from the basis."]}, "run_times": {"this_property": ["G₀W₀@r²SCAN quasiparticle energies with their ground state, 5 runs (22 atoms): from 10 s (4 k-points, 479 bands, 100 eV screening cutoff) to 40 s (32 k-points, 479 bands, 100 eV screening cutoff) on 4 vCPUs (Intel Xeon), summing to 1.9 min.", "G₀W₀@r²SCAN quasiparticle energies with their ground state (22 atoms, 4 k-points, 1,898 bands, 260 eV screening cutoff): 14 s on 16 vCPUs (AMD EPYC).", "r²SCAN+SOC single point with band energies (22 atoms, 54 k-points, with a search for the band edges over many further k-points): 5 s on 16 vCPUs (AMD EPYC).", "Together these used 13 vCPU-minutes."]}}